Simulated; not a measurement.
{"defect": "interstitial O", "place": "5.5 Å into the amorphous SiO₂ from interface 1, monoclinic HfO₂(001) under amorphous SiO₂", "stack": "monoclinic HfO₂(001) on amorphous SiO₂", "series": ["interstitial O in a stack of monoclinic HfO₂(001) on amorphous SiO₂, by its depth at interface 1, monoclinic HfO₂(001) under amorphous SiO₂"], "model": "The clean cell has 267 atoms and is 11.5 × 11.6 Å in the plane. It repeats 13 Å of monoclinic HfO₂ and 14 Å of amorphous SiO₂, with no vacuum. The periodic stack has 13 Å of monoclinic HfO₂(001), at its own lattice, and 14 Å of amorphous SiO₂, with two abrupt interfaces and no hydrogen. The glass was melted and quenched between the crystal's faces, with springs to keep the crystal whole, on the learned potential NEP89, and then annealed on the learned potential PET-MAD, while a restraint kept the layers from polarising along the normal. This one was chosen from 8 that r²SCAN relaxed, by their energies, gaps, built-in fields and odd coordinations. r²SCAN aged it by keeping whichever of 377 local disturbances lowered it, and relaxed its atoms and its period. It is one model of many possible local structures.", "method": "Plane-wave PAW DFT in our DFT code, with waves that fade out about a cutoff of 510 eV and end at 561, the one k-point (¼, ¼, ¼) and 0.01 eV of Gaussian smearing. The meta-GGA r²SCAN and the screened hybrid HSE06 each relaxed all the atoms, at a fixed lattice. The learned potential PET-MAD, which knows no charge, relaxed 122 starts near this site and proposed 32 forms. Rough neutral single points, and then the relaxed states' orbitals, suggested which charges could be stable with the Fermi level between about -0.5 and 6.9 eV on HSE06's scale below. No charge past ±4 was tried, nor past ±2 in a cell that differs from the clean one only by an O atom or an added H. r²SCAN relaxed the likeliest forms, and some that were built by rule, with the charge +2, +1, 0, −1 or −2. In each charge that it held, it also relaxed any new form among the lowest two that another learned potential found from those forms and 32 or more distortions. That search had two rounds, whose starts and forms are counted together, repeats included. The second had more and other distortions, and handed up to twice as many forms to r²SCAN. HSE06 relaxed the lowest of them and further starts, with the charge +2, +1, 0, −1 or −2. Each charge's lowest state was then solved again, in every functional, with a free spin and a search for lower electronic states. A charge counts only if it stays at the defect. Its periodic images are removed by this study's own solution of Komsa and Pasquarello's model, with a Gaussian charge and a fitted dipole between layers of calculated permittivity, lined up at the far atoms. As a check, HSE06 relaxed each state again in a cell of twice the area, without that search. A layer's band edges are calculated apart, in the same functional on a k-mesh, and lined up by the potential at its inner atoms. They are the bulk material's, and lack a thin layer's confinement, though a monolayer's are those of the lone sheet. A crystal's have r²SCAN's shift from spin–orbit coupling, which nothing else has, and a glass's lie in the tails of its bands. No energy has vibrations or temperature.", "known_errors": "Against 10 measured levels of dangling bonds at Si and SiC under SiO₂, HSE06 was 0.58 eV off on average (28% of the gap). That failed our check, as it did no better between like cases than predicting no change. On Si its +1/0 levels were on average 0.31 eV too low (28%), and its 0/−1 levels 0.13 eV too high (12%). On SiC those of a C adatom over a second-layer C, which may not be the measured centre, were 2.01 eV too high (62%). Against 46 measured levels of main-group defects in bulk crystals, placed in the middle of such stacks' channels, HSE06 gave a value for 43, and was 0.13 eV off on average (7% of the gap). That missed our marks, but beat predicting no change between like cases. Against 24 measured levels of transition metals placed likewise, HSE06 was 0.18 eV off on average (13% of the gap). That passed our check. Against 9 measured levels in insulators, which are less surely assigned, HSE06 gave a value for 7, and was 0.54 eV off on average (8% of the insulator's calculated gap), mostly too low. That missed our marks, but beat predicting no change between like cases. Against 36 measured valence offsets at insulators, HSE06 was 0.73 eV off on average (36% of their size), mostly too low. That missed our marks, but beat predicting no change between like cases. HSE06's isotropic hyperfine couplings were a median of 22% from 9 measured ones. That missed our marks, but beat predicting no change between like cases. This stack's HSE06 barrier for holes from monoclinic HfO₂ into amorphous SiO₂, as a mean over its interfaces, is 0.44 eV (43%) under the median of 2 laboratories' measurements. A 4×4 k-mesh moved r²SCAN's formation energies of seven defects by up to 0.03 eV (about 1%) in a stack on Si that is 12 Å wide, and a Si vacancy's by 0.18 eV (about 5%) in one of 11 Å. The search for forms had one round unless the method says two, and it can miss a lower one, above all in a glass. After one round, a harder search put some charge over 0.1 eV lower in r²SCAN in 18 of 70 random defects, by 0.55 eV on average (19% of those formation energies) and up to 1.3. After two, a third round did so in 8 of 50 others, by 0.47 eV on average (23% of those formation energies) and up to 1.0. A state with fewer than two unpaired electrons had our DFT code's light search for lower electronic states, and its standard one lowered none of 180 such states. In 139 defects, VASP's r²SCAN levels on the same structures differed by 0.02 eV on average (0.8% of the first layer's HSE06 gap).", "notes": ["In HSE06 these atoms have left their sites in the clean stack, by up to 2.3 Å: in charge +2, O266; in charge −1, O265. The energies and levels of such a charge include that rearrangement.", "In HSE06's charge 0 the added atom has displaced one of the stack's own, which leaves O140 as the interstitial. ", "In HSE06's charge +2 the added atom has pushed one of the stack's own over 2 Å away. The place given is the added atom's, and the trap may lie several Å from it.", "A cell of twice the area moves HSE06's energy of charge −2 by -0.17 eV, so the values aren't converged to better than that.", "The defect may have further levels in its own layer's wider gap, since a charge whose orbital lies in the bands of monoclinic HfO₂ can't be kept on it here.", "In charge +2 it lies 3.1 Å into the amorphous SiO₂ from interface 1, monoclinic HfO₂(001) under amorphous SiO₂.", "In charge +1 it lies 1.2 Å into the amorphous SiO₂ from interface 1, monoclinic HfO₂(001) under amorphous SiO₂.", "In charge −1 it lies 0.5 Å into the amorphous SiO₂ from interface 1, monoclinic HfO₂(001) under amorphous SiO₂.", "In charge −2 it lies 1.1 Å into the amorphous SiO₂ from interface 1, monoclinic HfO₂(001) under amorphous SiO₂."], "conventions": "Edges, levels and orbitals count from each functional's own valence edge of monoclinic HfO₂, where that layer comes nearest to the defect. A formation energy has the Fermi level there, and exchanges atoms with O₂ molecules. Atoms keep their numbers in the clean stack. The near atoms' places count from the defect's centre, with z across the layers. Each is at its periodic image nearest that, so a bond may cross the cell's edge. An IAO charge is an atom's charge in our DFT code's intrinsic atomic orbitals. A distortion includes any shift of whole layers against each other, which so small a cell can exaggerate.", "band_edges_eV": {"HSE06": {"monoclinic HfO₂": {"valence": 0.0, "conduction": 5.68}, "amorphous SiO₂": {"valence": -0.55, "conduction": 6.93}}, "HISS": {"monoclinic HfO₂": {"valence": 0.0, "conduction": 6.51}, "amorphous SiO₂": {"valence": -0.62, "conduction": 7.92}}, "TASK": {"monoclinic HfO₂": {"valence": 0.0, "conduction": 5.51}, "amorphous SiO₂": {"valence": -0.48, "conduction": 8.02}}, "r²SCAN": {"monoclinic HfO₂": {"valence": 0.0, "conduction": 4.58}, "amorphous SiO₂": {"valence": -0.45, "conduction": 5.91}}, "G₀W₀ from HSE06, in the bulk crystal, on HSE06's scale, with no like correction to the defect's levels": {"known_error": "G₀W₀'s edges aren't shown to be better than the hybrids'. It has no vertex terms or vibrations, its gap of Si is 1.41 eV, or 26% over the 1.12 measured at room temperature, and a start from r²SCAN made seven crystals' gaps 6 to 15% narrower.", "monoclinic HfO₂": {"valence": -0.84, "conduction": 5.76}}}, "lowest held charges as the Fermi level rises through the gap of monoclinic HfO₂": {"HSE06": ["+2", "−2"], "HISS": ["+2", "0", "−2"], "TASK": ["+2", "−2"], "r²SCAN": ["+2", "−2"]}, "charge_transition_levels": [{"charges": "+2/+1", "eV": {"HSE06": 2.52, "HISS": 2.99, "TASK": 3.0, "r²SCAN": 1.6}, "against monoclinic HfO₂": {"in the gap": ["HSE06", "HISS", "TASK", "r²SCAN"]}, "in_HSE06": {"both_charges_can_be_the_lowest": false, "mass_weighted_distortion_angstrom_root_u": 14.4, "note": "The two charges differ in their bonds, so the distortion and any relaxation energy include that rebonding, which may have a barrier.", "from the edges of monoclinic HfO₂, eV": {"over_valence": 2.52, "under_conduction": 3.16}, "from the edges of amorphous SiO₂, eV": {"over_valence": 3.07, "under_conduction": 4.41}, "eV in a cell of twice the area": 2.42}}, {"charges": "+2/−2", "eV": {"HSE06": 2.06, "HISS": 2.59, "TASK": 1.62, "r²SCAN": 1.24}, "against monoclinic HfO₂": {"in the gap": ["HSE06", "HISS", "TASK", "r²SCAN"]}, "in_HSE06": {"both_charges_can_be_the_lowest": true, "mass_weighted_distortion_angstrom_root_u": 23.5, "note": "The two charges differ in their bonds, so the distortion and any relaxation energy include that rebonding, which may have a barrier.", "from the edges of monoclinic HfO₂, eV": {"over_valence": 2.06, "under_conduction": 3.62}, "from the edges of amorphous SiO₂, eV": {"over_valence": 2.61, "under_conduction": 4.86}, "eV in a cell of twice the area": 1.99}}, {"charges": "+1/0", "eV": {"HSE06": 1.68, "HISS": 2.14, "TASK": 0.83, "r²SCAN": 0.91}, "against monoclinic HfO₂": {"in the gap": ["HSE06", "HISS", "TASK", "r²SCAN"]}, "in_HSE06": {"both_charges_can_be_the_lowest": false, "mass_weighted_distortion_angstrom_root_u": 17.1, "note": "The two charges differ in their bonds, so the distortion and any relaxation energy include that rebonding, which may have a barrier.", "from the edges of monoclinic HfO₂, eV": {"over_valence": 1.68, "under_conduction": 4.0}, "from the edges of amorphous SiO₂, eV": {"over_valence": 2.23, "under_conduction": 5.25}, "at the fixed atoms of charge +1": {"vertical_level_eV": 4.24, "relaxation_energy_eV": 2.56}, "eV in a cell of twice the area": 1.64}}, {"charges": "0/−1", "eV": {"HSE06": 3.43, "HISS": 4.03, "TASK": 3.01, "r²SCAN": 2.34}, "against monoclinic HfO₂": {"in the gap": ["HSE06", "HISS", "TASK", "r²SCAN"]}, "in_HSE06": {"both_charges_can_be_the_lowest": false, "mass_weighted_distortion_angstrom_root_u": 18.8, "note": "The two charges differ in their bonds, so the distortion and any relaxation energy include that rebonding, which may have a barrier.", "from the edges of monoclinic HfO₂, eV": {"over_valence": 3.43, "under_conduction": 2.25}, "from the edges of amorphous SiO₂, eV": {"over_valence": 3.98, "under_conduction": 3.49}, "at the fixed atoms of charge −1": {"vertical_level_eV": 0.33, "relaxation_energy_eV": 3.1}, "eV in a cell of twice the area": 3.47}}, {"charges": "−1/−2", "eV": {"HSE06": 0.62, "HISS": 1.21, "TASK": -0.36, "r²SCAN": 0.11}, "against monoclinic HfO₂": {"in the gap": ["HSE06", "HISS", "r²SCAN"], "under the valence edge": ["TASK"]}, "in_HSE06": {"both_charges_can_be_the_lowest": false, "mass_weighted_distortion_angstrom_root_u": 17.2, "note": "The two charges differ in their bonds, so the distortion and any relaxation energy include that rebonding, which may have a barrier.", "from the edges of monoclinic HfO₂, eV": {"over_valence": 0.62, "under_conduction": 5.06}, "from the edges of amorphous SiO₂, eV": {"over_valence": 1.17, "under_conduction": 6.3}, "at the fixed atoms of charge −1": {"vertical_level_eV": 4.78, "relaxation_energy_eV": 4.16}, "eV in a cell of twice the area": 0.43}}], "U = E(q+1) + E(q−1) − 2E(q), in eV, by q": {"+1": {"HSE06": -0.84, "HISS": -0.85, "TASK": -2.17, "r²SCAN": -0.69}, "0": {"HSE06": 1.75, "HISS": 1.9, "TASK": 2.18, "r²SCAN": 1.43}, "−1": {"HSE06": -2.81, "HISS": -2.82, "TASK": -3.37, "r²SCAN": -2.24}}, "charge_states": [{"charge": "+2", "formation_energy_eV": {"HSE06": -3.04, "HISS": -3.99, "r²SCAN": -1.41}, "in_HSE06": {"net_spin_moment_mu_B": 2, "atoms": [{"atom": "O268", "bonds_angstrom": {"O266": 1.19}, "iao_charge": 0.04}, {"atom": "O266", "bonds_angstrom": {"O268": 1.19}, "iao_charge": -0.01, "iao_charge_in_the_clean_stack": -0.83}, {"atom": "Hf50", "bonds_angstrom": {"O130": 1.987, "O111": 2.029, "O104": 2.116, "O135": 2.121, "O133": 2.186, "O255": 2.239}, "iao_charge": 1.62, "iao_charge_in_the_clean_stack": 1.61}, {"atom": "Si166", "bonds_angstrom": {"O265": 1.614, "O260": 1.617, "O245": 1.634, "O138": 1.651}, "bond_angles_degrees": [94.7, 99.0, 101.5, 108.6, 119.8, 128.7], "iao_charge": 1.76, "iao_charge_in_the_clean_stack": 1.76}], "new_bonds_angstrom": {"Si166–O245": 1.63, "O266–O268": 1.19}, "broken_bonds_angstrom": {"Hf50–O266": 3.75, "Si166–O266": 3.82}, "largest_move_of_a_host_atom_angstrom": {"within 5 Å": 2.29, "beyond": 0.52}, "hirshfeld_spins": {"O268": 1.0, "O266": 0.96}, "hyperfine_couplings_MHz": [{"atom": "O268", "isotope": "O-17", "isotropic": -41.2, "principal_values": [-91.7, -88.4, 56.5]}, {"atom": "O266", "isotope": "O-17", "isotropic": -40.1, "principal_values": [-88.7, -85.2, 53.4]}, {"atom": "O140", "isotope": "O-17", "isotropic": -0.5, "principal_values": [-1.3, -0.1, -0.1]}, {"atom": "Si160", "isotope": "Si-29", "isotropic": 0.0, "principal_values": [-0.7, 0.3, 0.3]}], "localised_orbitals": [{"eV": -0.57, "spin": "up", "filling": 1.0, "share_on_the_near_atoms": 0.91, "largest_shares": {"O268": 0.44, "O266": 0.44}}, {"eV": -0.52, "spin": "up", "filling": 1.0, "share_on_the_near_atoms": 0.8, "largest_shares": {"O266": 0.37, "O268": 0.37}}, {"eV": 4.57, "spin": "down", "filling": 0.0, "share_on_the_near_atoms": 0.94, "largest_shares": {"O268": 0.47, "O266": 0.44}}, {"eV": 4.67, "spin": "down", "filling": 0.0, "share_on_the_near_atoms": 0.98, "largest_shares": {"O268": 0.48, "O266": 0.47}}], "included_correction_for_periodic_images_eV": 0.16, "near_atoms_angstrom": {"O260": [0.2, 0.02, 0.05], "Si166": [-0.59, 0.62, -1.23], "Si160": [0.13, 0.36, 1.69], "O245": [-1.95, 1.36, -0.71], "O256": [-1.05, 1.46, 1.77], "O265": [-1.18, -0.38, -2.35], "O196": [1.56, 0.99, 2.08], "O138": [-0.08, 1.75, -2.32], "O140": [-0.14, -0.82, 2.79], "O266": [1.42, -2.53, -0.41], "O268": [1.76, -2.34, 0.72], "Si155": [-1.97, 2.23, 0.67], "O202": [1.17, 3.17, 0.56], "O255": [2.36, 1.13, -2.77], "O194": [3.33, 1.84, -0.38], "O197": [-1.39, 3.71, 0.39], "Hf47": [-1.92, 1.57, -3.48], "O130": [0.88, -1.55, -3.97], "Hf50": [2.73, -0.94, -3.55], "O133": [4.24, -0.23, -2.14], "O135": [3.61, -2.63, -2.62], "O111": [3.92, 0.1, -4.82], "O104": [3.08, -2.27, -5.15]}}, "change of HSE06's formation energy in a cell of twice the area, eV": 0.13, "higher_forms_without_the_electronic_search": {"r²SCAN": [{"eV_higher": 0.09, "net_spin_moment_mu_B": 2, "new_bonds_angstrom": {"Si166–O245": 1.64, "O266–O268": 1.2}, "broken_bonds_angstrom": {"Si166–O266": 3.22}}, {"eV_higher": 0.14, "net_spin_moment_mu_B": 2, "new_bonds_angstrom": {"Hf50–O268": 2.7, "Si166–O245": 1.64, "O266–O268": 1.2}, "broken_bonds_angstrom": {"Hf50–O266": 3.64, "Si166–O266": 3.94}}, {"eV_higher": 1.58, "net_spin_moment_mu_B": 0, "new_bonds_angstrom": {"Si166–O245": 1.64, "O266–O268": 1.22}, "broken_bonds_angstrom": {"Si166–O266": 3.39}}, {"eV_higher": 1.63, "net_spin_moment_mu_B": 0, "new_bonds_angstrom": {"Si166–O245": 1.64, "O266–O268": 1.22}, "broken_bonds_angstrom": {"Si166–O266": 3.44}}, {"eV_higher": 1.91, "net_spin_moment_mu_B": 0, "new_bonds_angstrom": {"Hf50–O268": 2.25, "Si166–O245": 1.67, "O266–O268": 1.28}}]}}, {"charge": "+1", "formation_energy_eV": {"HSE06": -0.52, "HISS": -1.0, "r²SCAN": 0.19}, "in_HSE06": {"net_spin_moment_mu_B": 1, "atoms": [{"atom": "O268", "bonds_angstrom": {"O266": 1.297, "Hf50": 2.283}, "bond_angles_degrees": [68.8], "iao_charge": -0.15}, {"atom": "O266", "bonds_angstrom": {"O268": 1.297, "Si166": 1.952, "Hf50": 2.181}, "bond_angles_degrees": [77.5, 129.0, 151.5], "iao_charge": -0.2, "iao_charge_in_the_clean_stack": -0.83}], "new_bonds_angstrom": {"Hf50–O268": 2.28, "Si166–O245": 1.69, "O266–O268": 1.3}, "largest_move_of_a_host_atom_angstrom": {"within 5 Å": 0.83, "beyond": 0.4}, "hirshfeld_spins": {"O268": 0.56, "O266": 0.39}, "hyperfine_couplings_MHz": [{"atom": "O268", "isotope": "O-17", "isotropic": -45.5, "principal_values": [-252.8, 54.8, 61.5]}, {"atom": "O266", "isotope": "O-17", "isotropic": -47.5, "principal_values": [-199.4, 26.0, 31.0]}, {"atom": "O138", "isotope": "O-17", "isotropic": -3.2, "principal_values": [-7.3, -1.1, -1.0]}, {"atom": "O133", "isotope": "O-17", "isotropic": -3.2, "principal_values": [-6.5, -1.5, -1.4]}], "localised_orbitals": [{"eV": 3.35, "spin": "down", "filling": 0.0, "share_on_the_near_atoms": 0.98, "largest_shares": {"O268": 0.54, "O266": 0.37}}], "included_correction_for_periodic_images_eV": 0.08, "near_atoms_angstrom": {"O260": [0.0, -0.15, 0.2], "Si166": [-0.46, 0.45, -1.26], "Si160": [0.04, 0.32, 1.77], "O266": [1.11, -0.53, -1.89], "O245": [-1.81, 1.34, -0.76], "O256": [-1.08, 1.49, 1.82], "O268": [2.02, -1.15, -1.21], "O196": [1.49, 0.92, 2.1], "O265": [-1.29, -0.39, -2.4], "O138": [0.0, 1.66, -2.36], "Si155": [-1.92, 2.2, 0.61], "O140": [-0.22, -0.82, 2.92], "O202": [1.21, 3.16, 0.56], "O194": [3.44, 1.9, -0.36], "O197": [-1.35, 3.69, 0.36], "O255": [2.52, 1.31, -2.78], "Hf47": [-1.9, 1.54, -3.41], "Hf50": [2.65, -0.92, -3.39]}}, "change of HSE06's formation energy in a cell of twice the area, eV": 0.04, "higher_forms_without_the_electronic_search": {"r²SCAN": [{"eV_higher": 0.3, "net_spin_moment_mu_B": 1, "new_bonds_angstrom": {"Hf41–O268": 2.46, "Si166–O245": 1.67, "Si166–O268": 1.91, "O266–O268": 1.32}, "broken_bonds_angstrom": {"Si166–O266": 2.75}}, {"eV_higher": 0.84, "net_spin_moment_mu_B": 1, "new_bonds_angstrom": {"Si160–O268": 1.73, "O260–O268": 1.38}, "broken_bonds_angstrom": {"Si160–O260": 2.34}}]}}, {"charge": "0", "formation_energy_eV": {"HSE06": 1.15, "HISS": 1.13, "r²SCAN": 1.1}, "in_HSE06": {"net_spin_moment_mu_B": 0, "atoms": [{"atom": "O268", "bonds_angstrom": {"Si160": 1.597, "Si166": 1.609}, "bond_angles_degrees": [156.6], "iao_charge": -0.91}, {"atom": "O140", "bonds_angstrom": {"O260": 1.434, "Si185": 1.667}, "bond_angles_degrees": [113.3], "iao_charge": -0.49, "iao_charge_in_the_clean_stack": -0.92}, {"atom": "Si160", "bonds_angstrom": {"O268": 1.597, "O256": 1.6, "O196": 1.607, "O260": 1.662}, "bond_angles_degrees": [100.8, 104.8, 108.0, 110.0, 115.6, 117.7], "iao_charge": 1.85, "iao_charge_in_the_clean_stack": 1.84}, {"atom": "Si166", "bonds_angstrom": {"O266": 1.595, "O268": 1.609, "O265": 1.629, "O138": 1.664}, "bond_angles_degrees": [94.0, 102.3, 111.2, 111.7, 115.6, 122.1], "iao_charge": 1.77, "iao_charge_in_the_clean_stack": 1.76}, {"atom": "O260", "bonds_angstrom": {"O140": 1.434, "Si160": 1.662}, "bond_angles_degrees": [116.2], "iao_charge": -0.48, "iao_charge_in_the_clean_stack": -0.91}], "new_bonds_angstrom": {"O140–O260": 1.43, "Si160–O268": 1.6, "Si166–O268": 1.61}, "broken_bonds_angstrom": {"O140–Si160": 2.63, "Si166–O260": 4.37}, "largest_move_of_a_host_atom_angstrom": {"within 5 Å": 2.72, "beyond": 0.64}, "included_correction_for_periodic_images_eV": 0.0, "near_atoms_angstrom": {"O268": [0.0, 0.0, 0.0], "Si160": [-0.15, 0.5, 1.51], "Si166": [0.21, 0.15, -1.59], "O266": [1.55, -0.69, -1.83], "O256": [-1.19, 1.71, 1.44], "O196": [1.29, 0.85, 2.12], "O265": [-1.05, -0.48, -2.41], "O260": [-0.93, -0.51, 2.58], "O138": [0.14, 1.62, -2.36], "O245": [-2.23, 1.61, -1.14], "Si155": [-2.11, 2.37, 0.25], "O202": [1.14, 3.2, 0.49], "O140": [-0.16, -1.61, 3.09], "O194": [3.38, 1.95, -0.4], "Hf47": [-1.94, 1.58, -3.13], "O197": [-1.43, 3.86, 0.09], "O255": [2.57, 1.41, -2.89], "Si185": [0.52, -1.3, 4.58]}}, "change of HSE06's formation energy in a cell of twice the area, eV": 0.0, "higher_forms_without_the_electronic_search": {"r²SCAN": [{"eV_higher": 0.29, "net_spin_moment_mu_B": 0, "new_bonds_angstrom": {"Si160–O268": 1.66, "O260–O268": 1.5}, "broken_bonds_angstrom": {"Si160–O260": 2.23}}, {"eV_higher": 0.36, "net_spin_moment_mu_B": 0, "new_bonds_angstrom": {"Hf41–O268": 2.2, "Si166–O268": 1.71, "O265–O268": 1.47}, "broken_bonds_angstrom": {"Si166–O265": 2.66}}, {"eV_higher": 0.46, "net_spin_moment_mu_B": 0, "new_bonds_angstrom": {"Hf41–O268": 2.19, "Si166–O245": 1.7, "Si166–O268": 1.77, "O266–O268": 1.44}, "broken_bonds_angstrom": {"Si166–O266": 2.79}}, {"eV_higher": 0.52, "net_spin_moment_mu_B": 0, "new_bonds_angstrom": {"Hf41–O268": 2.14, "Si166–O245": 1.74, "O266–O268": 1.48}}, {"eV_higher": 0.55, "net_spin_moment_mu_B": 0, "new_bonds_angstrom": {"O133–Si171": 2.02, "Si157–O268": 1.81, "O266–O268": 1.5}}, {"eV_higher": 0.63, "net_spin_moment_mu_B": 0, "new_bonds_angstrom": {"Hf50–O268": 2.04, "Si166–O245": 1.76, "O266–O268": 1.47}}, {"eV_higher": 2.03, "net_spin_moment_mu_B": 2, "new_bonds_angstrom": {"Hf41–O268": 2.47, "Hf50–O268": 2.12, "Si166–O245": 1.73, "Si166–O268": 1.75}, "broken_bonds_angstrom": {"Si166–O266": 3.21}}]}}, {"charge": "−1", "formation_energy_eV": {"HSE06": 4.59, "HISS": 5.17, "r²SCAN": 3.44}, "in_HSE06": {"net_spin_moment_mu_B": 1, "atoms": [{"atom": "O268", "bonds_angstrom": {"Si166": 1.596, "Hf41": 1.989}, "bond_angles_degrees": [126.8], "iao_charge": -0.81}, {"atom": "O265", "bonds_angstrom": {"Hf47": 2.022, "Hf41": 2.107}, "bond_angles_degrees": [114.6], "iao_charge": -0.45, "iao_charge_in_the_clean_stack": -0.84}, {"atom": "Hf41", "bonds_angstrom": {"O268": 1.989, "O265": 2.107, "O105": 2.113, "O130": 2.155, "O145": 2.171, "O94": 2.211, "O116": 2.273}, "iao_charge": 1.57, "iao_charge_in_the_clean_stack": 1.59}, {"atom": "O227", "bonds_angstrom": {"Si152": 1.581, "Hf46": 2.023}, "bond_angles_degrees": [141.4], "iao_charge": -0.87, "iao_charge_in_the_clean_stack": -0.88}, {"atom": "Si166", "bonds_angstrom": {"O268": 1.596, "O266": 1.603, "O260": 1.624, "O138": 1.706}, "bond_angles_degrees": [103.6, 104.8, 106.8, 108.3, 110.1, 122.4], "iao_charge": 1.76, "iao_charge_in_the_clean_stack": 1.76}], "new_bonds_angstrom": {"Hf41–O268": 1.99, "Si166–O268": 1.6}, "broken_bonds_angstrom": {"Hf41–O227": 2.96, "Si166–O265": 3.2}, "largest_move_of_a_host_atom_angstrom": {"within 5 Å": 1.55, "beyond": 0.34}, "hirshfeld_spins": {"O265": 0.7, "O129": 0.14, "O268": 0.12}, "hyperfine_couplings_MHz": [{"atom": "O265", "isotope": "O-17", "isotropic": -46.4, "principal_values": [-291.0, 75.3, 76.6]}, {"atom": "O129", "isotope": "O-17", "isotropic": -53.8, "principal_values": [-106.0, -28.0, -27.4]}, {"atom": "O268", "isotope": "O-17", "isotropic": -29.5, "principal_values": [-74.3, -7.3, -6.9]}, {"atom": "Si166", "isotope": "Si-29", "isotropic": 6.1, "principal_values": [5.3, 6.1, 7.0]}], "localised_orbitals": [{"eV": 0.72, "spin": "down", "filling": 1.0, "share_on_the_near_atoms": 0.74, "largest_shares": {"O268": 0.3, "O266": 0.25, "O255": 0.06, "O265": 0.06}}, {"eV": 0.81, "spin": "up", "filling": 1.0, "share_on_the_near_atoms": 0.73, "largest_shares": {"O268": 0.33, "O266": 0.2, "O265": 0.16, "O129": 0.12}}, {"eV": 4.39, "spin": "down", "filling": 0.0, "share_on_the_near_atoms": 0.81, "largest_shares": {"O265": 0.62, "O129": 0.13, "O268": 0.12}}], "included_correction_for_periodic_images_eV": 0.06, "near_atoms_angstrom": {"O260": [0.28, -0.08, 0.2], "Si166": [0.4, -0.21, -1.42], "Si160": [0.04, 0.36, 1.71], "O268": [-0.6, -1.36, -1.9], "O256": [-1.21, 1.36, 1.62], "O266": [1.89, -0.78, -1.64], "O138": [0.11, 1.1, -2.47], "O245": [-2.01, 1.61, -1.02], "O196": [1.36, 1.12, 2.26], "O140": [-0.19, -0.81, 2.86], "Si155": [-1.99, 2.2, 0.44], "O202": [1.25, 3.15, 0.57], "O265": [-2.47, -0.32, -2.81], "Hf47": [-1.93, 1.62, -3.04], "O197": [-1.34, 3.7, 0.42], "O194": [3.47, 1.88, -0.38], "O255": [2.6, 1.32, -2.84], "Hf41": [-1.2, -1.7, -3.76], "O145": [-2.64, -2.7, -2.47], "O130": [0.9, -1.52, -4.18], "Si152": [-2.08, -4.04, -1.77], "O227": [-0.68, -4.31, -2.45], "O105": [-1.38, -0.14, -5.17], "O116": [-3.1, -2.17, -4.93], "O94": [-0.75, -3.04, -5.47], "Hf46": [0.31, -5.68, -3.56]}}, "change of HSE06's formation energy in a cell of twice the area, eV": 0.03, "higher_forms_without_the_electronic_search": {"r²SCAN": [{"eV_higher": 0.54, "net_spin_moment_mu_B": 1, "new_bonds_angstrom": {"Hf41–O268": 2.17, "Hf50–O268": 2.08, "Si166–O245": 1.71, "Si166–O268": 1.72}, "broken_bonds_angstrom": {"Hf50–O104": 3.2, "Si166–O266": 3.34}}, {"eV_higher": 0.65, "net_spin_moment_mu_B": 1, "new_bonds_angstrom": {"Hf41–O268": 2.19, "Si166–O268": 1.73}}]}}, {"charge": "−2", "formation_energy_eV": {"HSE06": 5.21, "HISS": 6.37, "r²SCAN": 3.55}, "in_HSE06": {"net_spin_moment_mu_B": 0, "atoms": [{"atom": "O268", "bonds_angstrom": {"Si152": 1.618, "Si166": 1.619}, "bond_angles_degrees": [131.4], "iao_charge": -0.93}, {"atom": "Hf41", "bonds_angstrom": {"O105": 2.02, "O130": 2.051, "O265": 2.056, "O94": 2.101, "O145": 2.143, "O116": 2.144}, "iao_charge": 1.54, "iao_charge_in_the_clean_stack": 1.59}, {"atom": "O227", "bonds_angstrom": {"Si152": 1.577, "Hf46": 2.004}, "bond_angles_degrees": [138.7], "iao_charge": -0.86, "iao_charge_in_the_clean_stack": -0.88}, {"atom": "Hf47", "bonds_angstrom": {"O138": 1.901, "O241": 1.951, "O245": 1.967, "O129": 2.228, "O265": 2.323, "O105": 2.774}, "iao_charge": 1.58, "iao_charge_in_the_clean_stack": 1.64}, {"atom": "O117", "bonds_angstrom": {"Hf31": 2.051, "Hf36": 2.081, "Hf45": 2.154}, "bond_angles_degrees": [105.9, 109.7, 111.6], "iao_charge": -0.78, "iao_charge_in_the_clean_stack": -0.84}, {"atom": "O138", "bonds_angstrom": {"Hf47": 1.901, "Hf45": 1.948}, "bond_angles_degrees": [134.2], "iao_charge": -0.71, "iao_charge_in_the_clean_stack": -0.86}, {"atom": "Si166", "bonds_angstrom": {"O266": 1.586, "O260": 1.615, "O268": 1.619, "O265": 1.651}, "bond_angles_degrees": [100.7, 105.8, 107.9, 110.9, 112.9, 117.4], "iao_charge": 1.8, "iao_charge_in_the_clean_stack": 1.76}, {"atom": "Si152", "bonds_angstrom": {"O227": 1.577, "O268": 1.618, "O237": 1.628, "O145": 1.665}, "bond_angles_degrees": [104.4, 104.7, 105.4, 106.0, 112.2, 122.5], "iao_charge": 1.76, "iao_charge_in_the_clean_stack": 1.76}], "new_bonds_angstrom": {"Si152–O268": 1.62, "Si166–O268": 1.62, "Si189–O233": 1.79}, "broken_bonds_angstrom": {"Hf41–O227": 3.78, "Hf47–O117": 2.94, "O138–Si166": 3.34, "Si152–O233": 2.96}, "largest_move_of_a_host_atom_angstrom": {"within 5 Å": 1.29, "beyond": 0.47}, "included_correction_for_periodic_images_eV": 0.24, "near_atoms_angstrom": {"O260": [-0.03, -0.79, 0.38], "Si166": [0.17, -1.15, -1.18], "Si160": [-0.01, -0.01, 1.76], "O256": [-1.11, 1.15, 1.62], "O266": [1.66, -0.86, -1.64], "O265": [-0.95, -0.57, -2.25], "O196": [1.45, 0.64, 2.06], "O245": [-2.28, 1.32, -0.86], "Si155": [-1.91, 2.03, 0.51], "O268": [-0.08, -2.74, -1.31], "O140": [-0.29, -0.96, 3.07], "O138": [-0.08, 1.81, -2.72], "O197": [-1.06, 3.39, 0.24], "O202": [1.53, 3.15, 0.78], "Hf47": [-1.94, 1.45, -2.8], "O255": [2.5, 1.31, -2.83], "O194": [3.57, 1.89, -0.38], "Si152": [-1.45, -3.6, -1.43], "O237": [-2.14, -3.54, 0.04], "Hf41": [-1.15, -1.68, -3.97], "O145": [-2.34, -2.8, -2.58], "O130": [0.88, -1.58, -4.18], "Hf45": [1.17, 2.76, -3.87], "O241": [-2.77, 3.2, -3.08], "O105": [-1.38, -0.01, -5.09], "O129": [-3.63, 0.57, -3.95], "O227": [-1.01, -4.96, -2.11], "O117": [-0.56, 2.57, -5.14], "O116": [-3.03, -2.1, -4.93], "O94": [-0.72, -3.03, -5.52], "Hf31": [-0.11, 1.09, -6.49], "Hf46": [0.25, -5.59, -3.53], "Hf36": [-0.96, 4.35, -6.15]}}, "change of HSE06's formation energy in a cell of twice the area, eV": -0.17, "higher_forms_without_the_electronic_search": {"HSE06": [{"eV_higher": 0.08, "net_spin_moment_mu_B": 0, "new_bonds_angstrom": {"Si152–O268": 1.61, "Si161–O249": 1.82, "Si166–O268": 1.61, "Si189–O233": 1.85}, "broken_bonds_angstrom": {"O138–Si166": 3.4, "Si152–O233": 2.97}}], "r²SCAN": [{"eV_higher": 0.11, "net_spin_moment_mu_B": 0, "new_bonds_angstrom": {"Si152–O268": 1.61, "Si161–O249": 1.82, "Si166–O268": 1.62, "Si189–O233": 1.86}, "broken_bonds_angstrom": {"O138–Si166": 3.39, "Si152–O233": 2.96}}, {"eV_higher": 2.13, "net_spin_moment_mu_B": 0, "new_bonds_angstrom": {"Hf41–O268": 1.99, "Si166–O268": 1.59}, "broken_bonds_angstrom": {"Hf41–O227": 3.12, "Si166–O265": 3.14}}, {"eV_higher": 2.78, "net_spin_moment_mu_B": 0, "new_bonds_angstrom": {"Hf41–O268": 2.08, "Hf50–O268": 2.1, "Si166–O245": 1.71, "Si166–O268": 1.7}, "broken_bonds_angstrom": {"Hf47–O245": 2.85, "Hf50–O104": 3.51, "Hf50–O111": 3.33, "Si166–O266": 3.5}}]}}], "to_add_to_HSE06's_formation_energies_eV": {"with O from amorphous SiO₂ that is in equilibrium with the element Si": 4.29}, "agreement_of_the_functionals": {"formation_energies_of_one_sign": "4 of 5"}, "run_times": ["r²SCAN relaxation in our DFT code, 43 runs (267 to 268 atoms): 128 to 4,970 s each on 16 vCPUs (AMD EPYC, AMD EPYC 9755, AMD EPYC 9R45, Intel Xeon, Intel Xeon 6975P-C).", "search of the defect's forms with the learned potential PET-MAD, 2 runs (268 atoms): 535 to 599 s each on 16 vCPUs (AMD EPYC, Intel Xeon).", "r²SCAN single point with a search for lower states in our DFT code (267 atoms): 174 s on 32 vCPUs (AMD EPYC).", "r²SCAN rough single points on the proposed forms in our DFT code, 8 runs (268 atoms): 179 to 897 s each on 16 vCPUs (AMD EPYC, AMD EPYC 9755, AMD EPYC 9R45, Intel Xeon, Intel Xeon 6975P-C).", "r²SCAN relaxation in our DFT code, 12 runs (268 atoms): 15 to 56 s each on one H100.", "relaxations with a learned potential, and not DFT, 10 runs (268 atoms): 5 to 20 s each on one shared H100.", "r²SCAN single point with a search for lower states in our DFT code, 5 runs (268 atoms): 18 to 32 s each on one H100.", "HSE06 relaxation in our DFT code, 9 runs (267 to 268 atoms): 355 to 2,444 s each on 32 vCPUs (AMD EPYC, Intel Xeon).", "HSE06 single point with a search for lower states in our DFT code (267 atoms): 61 s on one H200.", "HSE06 single point with a search for lower states in our DFT code, 10 runs (268 atoms): 1,433 to 9,700 s each on 32 vCPUs (AMD EPYC).", "HISS single point with a search for lower states in our DFT code, 5 runs (268 atoms): 1,219 to 3,196 s each on 32 vCPUs (AMD EPYC, Intel Xeon).", "HISS single point with a search for lower states in our DFT code (267 atoms): 89 s on one H200.", "TASK single point with a search for lower states in our DFT code, 5 runs (268 atoms): 227 to 472 s each on 32 vCPUs (AMD EPYC, Intel Xeon).", "TASK single point with a search for lower states in our DFT code (267 atoms): 20 s on one H200.", "HSE06 relaxation in our DFT code, 6 runs (534 to 535 atoms): 54 to 184 s each on one H100."]}